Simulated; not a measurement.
{"material": "amorphous Nb₁O₁.₈₂N₀.₄₅ on monolayer MoSe₂", "family": "amorphous insulators on monolayer channels", "design": {"channel": "MoSe2", "host": "Nb", "guest": null, "share": 0.1, "nitrogen": 0.2}, "what": "one periodic stack of amorphous Nb₁O₁.₈₂N₀.₄₅ and monolayer MoSe₂, with two interfaces", "formula": "Mo12Nb37H8N17O71Se24", "method": "A stack is periodic, with one perfect trigonal prismatic sheet of 12 formula units between the two faces of a film of the insulator. The film was melted and quenched alone by the learned potential PET-MAD, with every mass set to 25 u, and four hydrogens on each face, which extra anions balance (two H₂O in an oxide). Restraints kept it within 21 Å, the anions apart, and each hydrogen on an anion near its face. That potential, with D3's dispersion, laid the sheet on the film and set the stack's height. Then r²SCAN+rVV10 relaxed its atoms for up to about eight steps at Γ, and r²SCAN at one other k-point lined up the sheet and the film's middle by the potentials at their atoms. The insulator's edges are medians over 6 cells of the glass alone, which PET-MAD quenched and r²SCAN relaxed. They are from PBE0 with 1/ε∞ of exact exchange, in one snapshot of PET-MAD's zero-point and 300 K vibrations. The sheet is cut from the 2H crystal, as r²SCAN+rVV10 relaxes that. Its edges are the free sheet's in HSE06, each moved as spin–orbit coupling moves r²SCAN's. The code is our DFT code, but for the crystal, the spin–orbit shifts and the glass's ε∞, which are VASP's.", "check_against_measurements": {"summary": "This method failed its check, against 20 barriers for holes by photoemission on MoS₂ and WS₂ of one or more layers. A change of insulator was 1.31 eV off (root mean square), where 0.5 was allowed and predicting no change gives 1.28. The values were 1.0 eV off, and the worst, one each of TiO₂ and ZnO, 2.5 eV. Three changes of channel on silica were 0.95 eV off, against 0.57. Six conduction edges by internal photoemission were from 0.4 eV too low to 1.4 eV too high. These figures are from before hydrogen was tethered to the anions in the melt. The channel's gap, which the barrier for electrons subtracts, is unchecked, as are the density, the permittivity and the bonds.", "properties": {}}, "caveats": ["The barriers rest on the dipoles of the film's faces, which the potential and the assumed amount of hydrogen set, and the standard errors leave that out. The potential feels no long-range field, and nothing keeps a film unpolarised. So a stack's barriers are for the film's middle, between faces whose own can differ by 2 eV. An insulator that is grown on a sheet may meet it quite differently, and its screening of the sheet's gap isn't included.", "A stack has a gap if r²SCAN gives it over 0.3 eV at its one k-point. The others are averaged in, and the mean is unsound if they are the majority.", "By our own rule, a cell is partly crystallised if its cations' strongest Bragg peak is over half a perfect crystal's. Glassy ones have 0.15 to 0.4 of it, and some lie between.", "The hybrid's gaps of these glasses can miss those of real films by about 2 eV either way. Silica's is 9.9 eV against a measured 8.9 (Afanas'ev and Stesmans, 2000).", "The quick quench leaves defects in some films, such as molecules of water, or silicon with under four anions."], "this_stack": {"electron_barrier_ev": -0.825, "hole_barrier_ev": 2.769, "r2scan_gap_at_one_k_point_ev": 0.703}, "mean_of_all_stacks": {"electron_barrier_ev": -0.264, "hole_barrier_ev": 2.208, "percent_with_a_gap": 93.75}, "partly_crystallised": false, "strongest_bragg_peak_of_the_cations": 0.187, "closest_pair_across_without_hydrogen": {"atoms": "Se–O", "angstrom": 2.92}, "hydrogens_on_no_anion": 0, "oxygens_with_two_or_more_hydrogens": 1, "quench_ps": 14.1, "structure_from_learned_potential": {"lattice_angstrom": [[11.46, 0.0, 0.0], [-5.73, 9.924, 0.0], [0.0, 0.0, 27.997]], "sites_fractional": [["Mo", 0.1702, 0.6707, 0.0551], ["Se", 0.8366, 0.3365, 0.996], ["Se", 0.8363, 0.3359, 0.1143], ["Mo", 0.3365, 0.0028, 0.0552], ["Se", 0.0028, 0.6709, 0.9963], ["Se", 0.0038, 0.6702, 0.1147], ["Mo", 0.1693, 0.1697, 0.0555], ["Se", 0.8372, 0.8376, 0.9973], ["Se", 0.8358, 0.8369, 0.1148], ["Mo", 0.3358, 0.5037, 0.0553], ["Se", 0.0036, 0.1702, 0.9961], ["Se", 0.0035, 0.1712, 0.1145], ["Mo", 0.5025, 0.8378, 0.0543], ["Se", 0.1699, 0.5037, 0.996], ["Se", 0.1696, 0.504, 0.1143], ["Mo", 0.5027, 0.3352, 0.056], ["Se", 0.1696, 0.0033, 0.9964], ["Se", 0.1708, 0.0041, 0.1146], ["Mo", 0.6691, 0.6698, 0.0556], ["Se", 0.3368, 0.3365, 0.9965], ["Se", 0.3356, 0.3367, 0.1145], ["Mo", 0.837, 0.0046, 0.0556], ["Se", 0.5029, 0.6695, 0.9962], ["Se", 0.5018, 0.6728, 0.1131], ["Mo", 0.6699, 0.1695, 0.0551], ["Se", 0.3354, 0.8366, 0.9954], ["Se", 0.3367, 0.8367, 0.1141], ["Mo", 0.837, 0.5027, 0.0554], ["Se", 0.5032, 0.1699, 0.9961], ["Se", 0.5031, 0.1684, 0.1146], ["Mo", 0.0039, 0.8376, 0.0559], ["Se", 0.6687, 0.5015, 0.9974], ["Se", 0.6707, 0.5028, 0.1143], ["Mo", 0.0033, 0.3367, 0.0552], ["Se", 0.6712, 0.004, 0.9956], ["Se", 0.6685, 0.0029, 0.1141], ["N", 0.7816, 0.569, 0.3842], ["N", 0.373, 0.7901, 0.5719], ["N", 0.6453, 0.8545, 0.5743], ["O", 0.7534, 0.6567, 0.5925], ["O", 0.0467, 0.5857, 0.3732], ["O", 0.12, 0.3148, 0.4154], ["O", 0.5956, 0.6608, 0.3686], ["O", 0.4139, 0.4366, 0.4408], ["O", 0.7423, 0.3129, 0.6431], ["O", 0.6249, 0.8934, 0.3969], ["O", 0.8333, 0.5474, 0.7446], ["O", 0.4632, 0.016, 0.4051], ["Nb", 0.248, 0.8707, 0.7811], ["Nb", 0.3274, 0.8901, 0.6231], ["O", 0.9937, 0.4115, 0.454], ["N", 0.0017, 0.4742, 0.5843], ["O", 0.0649, 0.9272, 0.7046], ["O", 0.424, 0.8784, 0.6712], ["N", 0.5794, 0.2746, 0.747], ["N", 0.7921, 0.3422, 0.5324], ["Nb", 0.6564, 0.8249, 0.3345], ["Nb", 0.5939, 0.4588, 0.6002], ["Nb", 0.4103, 0.205, 0.7811], ["Nb", 0.9042, 0.9416, 0.7017], ["N", 0.1759, 0.6089, 0.5213], ["O", 0.6863, 0.6632, 0.9182], ["O", 0.8768, 0.7984, 0.8421], ["Nb", 0.6081, 0.2902, 0.5113], ["Nb", 0.4257, 0.9503, 0.2922], ["O", 0.9586, 0.168, 0.5077], ["Nb", 0.6479, 0.7449, 0.6234], ["O", 0.2046, 0.4186, 0.5903], ["O", 0.8134, 0.7937, 0.7463], ["Nb", 0.8389, 0.2963, 0.5961], ["O", 0.3543, 0.3356, 0.2765], ["O", 0.4498, 0.8689, 0.4851], ["O", 0.2856, 0.602, 0.6583], ["Nb", 0.1339, 0.4907, 0.3969], ["O", 0.9745, 0.0894, 0.592], ["O", 0.6642, 0.4885, 0.5318], ["Nb", 0.9742, 0.5016, 0.5151], ["Nb", 0.8653, 0.6995, 0.7863], ["O", 0.4987, 0.5454, 0.6051], ["Nb", 0.2651, 0.7988, 0.5088], ["O", 0.4345, 0.1259, 0.3004], ["N", 0.2412, 0.9252, 0.5446], ["O", 0.4902, 0.0418, 0.5885], ["O", 0.8502, 0.0645, 0.7308], ["Nb", 0.2225, 0.0993, 0.6937], ["O", 0.3639, 0.5662, 0.7539], ["O", 0.2916, 0.6181, 0.4114], ["Nb", 0.3891, 0.7057, 0.7106], ["O", 0.3669, 0.1731, 0.4932], ["O", 0.6423, 0.4569, 0.6641], ["N", 0.5476, 0.9959, 0.869], ["O", 0.5179, 0.8435, 0.7642], ["O", 0.2041, 0.1767, 0.5635], ["O", 0.0608, 0.2701, 0.2355], ["Nb", 0.1438, 0.2487, 0.6153], ["N", 0.2662, 0.2173, 0.7476], ["Nb", 0.015, 0.0153, 0.3595], ["N", 0.7148, 0.9044, 0.8444], ["Nb", 0.9574, 0.2451, 0.7103], ["Nb", 0.2828, 0.3884, 0.7833], ["O", 0.1273, 0.4172, 0.3318], ["Nb", 0.2003, 0.5913, 0.5943], ["O", 0.1155, 0.3411, 0.7411], ["O", 0.8535, 0.321, 0.7252], ["O", 0.2075, 0.8353, 0.4452], ["O", 0.5716, 0.9275, 0.3091], ["N", 0.276, 0.1137, 0.3881], ["Nb", 0.954, 0.2133, 0.446], ["O", 0.9496, 0.0094, 0.2272], ["O", 0.6291, 0.4914, 0.2791], ["Nb", 0.8068, 0.6793, 0.5224], ["N", 0.9477, 0.6503, 0.5076], ["O", 0.1621, 0.7228, 0.6249], ["O", 0.7067, 0.6657, 0.4649], ["Nb", 0.9474, 0.6679, 0.3527], ["Nb", 0.8405, 0.0029, 0.5497], ["O", 0.0598, 0.131, 0.6792], ["Nb", 0.6294, 0.5487, 0.4129], ["O", 0.1489, 0.1705, 0.3201], ["O", 0.4793, 0.358, 0.3639], ["Nb", 0.551, 0.9499, 0.5485], ["O", 0.3786, 0.8988, 0.2349], ["O", 0.58, 0.1135, 0.4988], ["N", 0.5059, 0.2755, 0.5722], ["O", 0.9075, 0.642, 0.2921], ["O", 0.1943, 0.3721, 0.8344], ["Nb", 0.4047, 0.2761, 0.4367], ["O", 0.3418, 0.0487, 0.8193], ["O", 0.3167, 0.0243, 0.7309], ["Nb", 0.1898, 0.3584, 0.282], ["Nb", 0.6807, 0.7014, 0.859], ["O", 0.2574, 0.7519, 0.7376], ["O", 0.05, 0.8686, 0.3689], ["O", 0.7783, 0.1629, 0.4217], ["Nb", 0.5003, 0.8324, 0.8289], ["O", 0.5543, 0.7378, 0.6788], ["O", 0.6009, 0.7263, 0.2756], ["O", 0.4967, 0.6744, 0.8514], ["O", 0.2733, 0.8562, 0.3344], ["O", 0.8817, 0.8719, 0.5271], ["O", 0.32, 0.8082, 0.8292], ["O", 0.3157, 0.5236, 0.2589], ["O", 0.7489, 0.1066, 0.5761], ["O", 0.9615, 0.0576, 0.4158], ["O", 0.6938, 0.5782, 0.815], ["O", 0.5241, 0.5401, 0.1946], ["O", 0.9762, 0.2779, 0.6418], ["Nb", 0.3573, 0.2206, 0.3278], ["N", 0.8497, 0.928, 0.3282], ["Nb", 0.2811, 0.9453, 0.3934], ["O", 0.702, 0.9755, 0.4936], ["Nb", 0.7232, 0.3861, 0.7107], ["O", 0.4236, 0.356, 0.8131], ["Nb", 0.6133, 0.0049, 0.4408], ["Nb", 0.5057, 0.5405, 0.2552], ["O", 0.0645, 0.7805, 0.7911], ["N", 0.5944, 0.3569, 0.447], ["N", 0.8241, 0.8709, 0.6459], ["O", 0.2855, 0.0424, 0.6325], ["Nb", 0.3229, 0.1123, 0.5629], ["O", 0.2895, 0.2646, 0.6502], ["H", 0.9114, 0.9562, 0.1987], ["H", 0.7273, 0.5337, 0.281], ["H", 0.8949, 0.9564, 0.2539], ["H", 0.0085, 0.1704, 0.2296], ["H", 0.7799, 0.9496, 0.8169], ["H", 0.6413, 0.0717, 0.8764], ["H", 0.7562, 0.9658, 0.8732], ["H", 0.4793, 0.0271, 0.8717]]}, "structure_after_r2scan": {"lattice_angstrom": [[11.46, 0.0, 0.0], [-5.73, 9.924, 0.0], [0.0, 0.0, 27.997]], "sites_fractional": [["Mo", 0.215, 0.7239, 0.0542], ["Se", 0.8821, 0.3909, 0.9949], ["Se", 0.8819, 0.391, 0.1136], ["Mo", 0.3817, 0.0574, 0.0541], ["Se", 0.0483, 0.7246, 0.9948], ["Se", 0.0487, 0.7236, 0.1137], ["Mo", 0.2145, 0.2235, 0.0541], ["Se", 0.8828, 0.8919, 0.996], ["Se", 0.8812, 0.8901, 0.1135], ["Mo", 0.3816, 0.5578, 0.0543], ["Se", 0.0481, 0.224, 0.9949], ["Se", 0.0488, 0.2246, 0.1138], ["Mo", 0.5482, 0.8911, 0.0535], ["Se", 0.2151, 0.5574, 0.9948], ["Se", 0.2154, 0.5578, 0.1137], ["Mo", 0.5483, 0.3906, 0.0546], ["Se", 0.2147, 0.057, 0.9948], ["Se", 0.2158, 0.0579, 0.1138], ["Mo", 0.7143, 0.7234, 0.0543], ["Se", 0.3819, 0.3908, 0.995], ["Se", 0.3799, 0.3896, 0.1133], ["Mo", 0.882, 0.0584, 0.0546], ["Se", 0.5483, 0.7237, 0.9946], ["Se", 0.5479, 0.7258, 0.1131], ["Mo", 0.7152, 0.2244, 0.0542], ["Se", 0.3809, 0.8906, 0.9946], ["Se", 0.382, 0.8907, 0.1132], ["Mo", 0.8819, 0.5574, 0.0541], ["Se", 0.5485, 0.2245, 0.995], ["Se", 0.5484, 0.2237, 0.1138], ["Mo", 0.0493, 0.891, 0.0547], ["Se", 0.7144, 0.5565, 0.9952], ["Se", 0.7161, 0.5572, 0.1135], ["Mo", 0.0487, 0.3909, 0.0543], ["Se", 0.7162, 0.0583, 0.9947], ["Se", 0.714, 0.0572, 0.1135], ["N", 0.7838, 0.5549, 0.3877], ["N", 0.3441, 0.7696, 0.5751], ["N", 0.5992, 0.8134, 0.5745], ["O", 0.7445, 0.6453, 0.5944], ["O", 0.0437, 0.5644, 0.3721], ["O", 0.118, 0.3059, 0.4218], ["O", 0.6055, 0.6533, 0.3728], ["O", 0.4101, 0.4226, 0.4419], ["O", 0.7242, 0.3009, 0.6378], ["O", 0.6079, 0.8688, 0.4011], ["O", 0.8072, 0.5087, 0.7443], ["O", 0.4521, 0.9995, 0.4082], ["Nb", 0.2243, 0.8433, 0.78], ["Nb", 0.3081, 0.8755, 0.6288], ["O", 0.9818, 0.3977, 0.4556], ["N", 0.9852, 0.4645, 0.5869], ["O", 0.0364, 0.9035, 0.6981], ["O", 0.4171, 0.8673, 0.6722], ["N", 0.5445, 0.2397, 0.7439], ["N", 0.794, 0.3059, 0.5306], ["Nb", 0.6506, 0.8153, 0.3376], ["Nb", 0.5938, 0.4418, 0.6008], ["Nb", 0.3832, 0.1749, 0.7815], ["Nb", 0.8747, 0.9119, 0.6917], ["N", 0.1627, 0.586, 0.5231], ["O", 0.7489, 0.7371, 0.9102], ["O", 0.8711, 0.8269, 0.8145], ["Nb", 0.614, 0.2749, 0.512], ["Nb", 0.4297, 0.9446, 0.2942], ["O", 0.9319, 0.1302, 0.505], ["Nb", 0.621, 0.7163, 0.6219], ["O", 0.1948, 0.4115, 0.591], ["O", 0.7815, 0.7394, 0.7226], ["Nb", 0.8312, 0.2768, 0.597], ["O", 0.3506, 0.3284, 0.279], ["O", 0.4195, 0.8482, 0.4879], ["O", 0.281, 0.5906, 0.6589], ["Nb", 0.1343, 0.4795, 0.402], ["O", 0.9694, 0.1119, 0.5875], ["O", 0.6974, 0.4717, 0.5377], ["Nb", 0.967, 0.4908, 0.5179], ["Nb", 0.8462, 0.6823, 0.7753], ["O", 0.49, 0.5227, 0.603], ["Nb", 0.2307, 0.7759, 0.5081], ["O", 0.4354, 0.1197, 0.3], ["N", 0.2211, 0.9067, 0.5464], ["O", 0.4625, 0.024, 0.5896], ["O", 0.8311, 0.026, 0.7298], ["Nb", 0.1975, 0.081, 0.6939], ["O", 0.3484, 0.5449, 0.7535], ["O", 0.2799, 0.613, 0.4234], ["Nb", 0.3814, 0.6902, 0.713], ["O", 0.3445, 0.1554, 0.4941], ["O", 0.6239, 0.4369, 0.666], ["N", 0.5219, 0.9779, 0.871], ["O", 0.5007, 0.8274, 0.7643], ["O", 0.2005, 0.1626, 0.5703], ["O", 0.0238, 0.2547, 0.2494], ["Nb", 0.1343, 0.2434, 0.6168], ["N", 0.2327, 0.1852, 0.7506], ["Nb", 0.0099, 0.0026, 0.3575], ["N", 0.7059, 0.9197, 0.8345], ["Nb", 0.9352, 0.2129, 0.7119], ["Nb", 0.264, 0.3658, 0.7838], ["O", 0.1669, 0.4243, 0.3373], ["Nb", 0.1861, 0.5811, 0.5982], ["O", 0.0879, 0.3146, 0.7446], ["O", 0.8151, 0.2727, 0.7228], ["O", 0.191, 0.8235, 0.4443], ["O", 0.579, 0.9311, 0.314], ["N", 0.2739, 0.105, 0.388], ["Nb", 0.9416, 0.2001, 0.4483], ["O", 0.9244, 0.0076, 0.2266], ["O", 0.6152, 0.4807, 0.2816], ["Nb", 0.8098, 0.6692, 0.5249], ["N", 0.9641, 0.6557, 0.5088], ["O", 0.144, 0.7071, 0.6314], ["O", 0.7006, 0.6355, 0.4699], ["Nb", 0.9479, 0.6525, 0.3538], ["Nb", 0.813, 0.9741, 0.5617], ["O", 0.0349, 0.109, 0.6764], ["Nb", 0.6277, 0.5312, 0.4133], ["O", 0.1456, 0.1553, 0.3194], ["O", 0.483, 0.3482, 0.3662], ["Nb", 0.5198, 0.9232, 0.5506], ["O", 0.388, 0.8847, 0.2376], ["O", 0.5577, 0.09, 0.5015], ["N", 0.5018, 0.2641, 0.5689], ["O", 0.9017, 0.6245, 0.2944], ["O", 0.1829, 0.3562, 0.8357], ["Nb", 0.3976, 0.2608, 0.4389], ["O", 0.3146, 0.0178, 0.8191], ["O", 0.2837, 0.9924, 0.7305], ["Nb", 0.1831, 0.3455, 0.2829], ["Nb", 0.6994, 0.7325, 0.8525], ["O", 0.2435, 0.7295, 0.7363], ["O", 0.0487, 0.8567, 0.3673], ["O", 0.7583, 0.1393, 0.4274], ["Nb", 0.4843, 0.8207, 0.8302], ["O", 0.5506, 0.7253, 0.6806], ["O", 0.5739, 0.7104, 0.2823], ["O", 0.5054, 0.6784, 0.8538], ["O", 0.2745, 0.8442, 0.335], ["O", 0.8605, 0.854, 0.53], ["O", 0.3, 0.7823, 0.8278], ["O", 0.3004, 0.4962, 0.2488], ["O", 0.7205, 0.0748, 0.5825], ["O", 0.9552, 0.0537, 0.411], ["O", 0.7006, 0.5838, 0.8164], ["O", 0.5476, 0.5623, 0.1954], ["O", 0.9671, 0.2737, 0.6457], ["Nb", 0.3609, 0.2149, 0.3283], ["N", 0.8423, 0.9115, 0.3271], ["Nb", 0.2725, 0.9328, 0.3928], ["O", 0.673, 0.9464, 0.5003], ["Nb", 0.6973, 0.3527, 0.71], ["O", 0.4063, 0.3337, 0.8107], ["Nb", 0.5963, 0.9798, 0.4452], ["Nb", 0.497, 0.534, 0.2534], ["O", 0.0398, 0.7462, 0.7868], ["N", 0.5882, 0.3353, 0.4497], ["N", 0.8101, 0.8873, 0.6287], ["O", 0.2735, 0.0313, 0.6349], ["Nb", 0.3163, 0.0957, 0.5634], ["O", 0.2723, 0.2547, 0.6567], ["H", 0.8931, 0.9641, 0.1958], ["H", 0.7109, 0.5178, 0.2755], ["H", 0.8712, 0.9436, 0.2512], ["H", 0.9762, 0.1594, 0.2365], ["H", 0.7536, 0.9569, 0.8028], ["H", 0.6082, 0.047, 0.8868], ["H", 0.7553, 0.993, 0.8593], ["H", 0.4464, 0.9976, 0.8774]]}, "definitions": "The barrier for holes is the channel's valence edge less the insulator's, and that for electrons is the insulator's conduction edge less the channel's. By our own rule, the glass's valence edge passes over one filled level for every 20 anions, which in oxides usually puts it 0.2 to 0.7 eV under the highest, and with nitrogen can put it further. Its conduction edge passes over up to as many empty levels that are spread over fewer than ten atoms.", "run_times": ["r²SCAN and HSE06 on the channel in our DFT code, 2 runs (3 to 12 atoms): 10 to 58 s each on 16 vCPUs (AMD EPYC).", "melt, quench and vibrations of the glass with PET-MAD, 6 runs (101 atoms): 862 to 1,415 s each on 4 vCPUs (AMD EPYC, Intel Xeon).", "r²SCAN relaxation of the glass in our DFT code, 6 runs (101 atoms): 266 to 658 s each on 16 vCPUs (AMD EPYC).", "levels of the glass in our DFT code, once with HSE06 and twice with dielectric-dependent PBE0, 6 runs (101 atoms): 251 to 495 s each on 16 vCPUs (AMD EPYC, Intel Xeon).", "melt and quench of the film with PET-MAD, 16 runs (133 atoms): 826 to 2,323 s each on 4 vCPUs (AMD EPYC, Intel Xeon).", "relaxation of the sheet on the film with PET-MAD and D3, 16 runs (169 atoms): 277 to 820 s each on 4 vCPUs (AMD EPYC, Intel Xeon).", "r²SCAN+rVV10 relaxation of the stack in our DFT code, 16 runs (169 atoms): 82 to 220 s each on 16 vCPUs (AMD EPYC)."]}